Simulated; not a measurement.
{"formula": "PbHg2CdF8", "space_group": "I-4m2", "property": "refractive index and optical absorption", "method": {"name": "r²SCAN by independent particles, moved to HSE06's gap, without excitons, local fields, phonons or spin–orbit coupling", "program": "dft", "known_error": "In our tests on 54 crystals with direct gaps over 1.2 eV, it missed the refractive index measured below the gap by 3% on average, while Abbe numbers were about a quarter too high, and absorption near the edge was often only half the measured."}, "notes": ["If p, d or f levels of Pb and Hg form a band edge, spin–orbit coupling mixes them, which can brighten a weak or forbidden transition, though not one that parity forbids.", "The onsets share the error of HSE06's gap. In our tests on 150 semiconductors to which it gave 1 to 4 eV, HSE06 missed the measured gap by 0.3 eV on average, and was up to about 1 eV too narrow in ionic ones.", "In our tests on five halides of Tl or Pb, HSE06's gap with the coupling was 0.4 to 1.0 eV narrower than the measured one.", "Coordinates of k are in the reciprocal axes of the conventional cell.", "The remaining notes are on the crystal's structure and ground state.", "Without spin–orbit coupling, the gap in r²SCAN of a halide of Tl or Pb is typically about 10% too narrow."], "structure": {"cell": {"a": 5.59, "c": 11.202}, "sites": [["Pb", "2a", 0, 0, 0], ["Hg", "2b", 0, 0, 0.5], ["Hg", "2c", 0, 0.5, 0.25], ["Cd", "2d", 0, 0.5, 0.75], ["F", "16j", 0.2396, 0.2481, 0.63]], "relaxed_in": "r²SCAN", "starting_structure": "a calculated one from the Alexandria database"}, "values": {"refractive_index_at_long_wavelengths": 1.78, "electronic_permittivity": 3.18, "refractive_index_at_589_nm": 1.83, "birefringence_at_long_wavelengths": 0.004, "birefringence_at_589_nm": 0.005, "abbe_number": 23, "onset_of_direct_absorption_at_1_per_μm_eV": 4.23, "onset_above_band_gap_eV": 0.84, "onset_of_direct_absorption_at_10_per_μm_eV": 4.23, "direct_absorption_at_589_nm_per_μm": 0, "efficiency_of_an_ideal_solar_cell_0.5_μm_thick_by_direct_absorption_percent": 0.0}, "ground_state": {"method": "r²SCAN", "program": "dft", "energy_above_hull_meV_per_atom": 7, "magnetic_order": "none"}, "notes_on_the_results": {"notes": ["Every transition is moved up by 1.00 eV, which makes the least direct gap 4.23 eV, as in HSE06. The band gap in HSE06 is 3.39 eV, and without phonons nothing is absorbed between the two.", "The transition across r²SCAN's least direct gap, at a point near k = (0.31, 0.03, 0.42), is weak: its Kane energy 2|p|²/m is 0.95 eV, as a mean over polarisations (0.90 across c and 1.0 along c). No transition at that point up to 3.0 eV higher has a mean Kane energy of 1 eV. But absorption is strong just above that gap, so the transition across the least direct gap doesn't describe the edge.", "Up to 11 eV, the mean ε₂, smoothed by 0.1 eV, has peaks of 4.3 at 4.3 eV, 2.0 at 6.7 eV, 3.4 at 8.2 eV and 1.9 at 10.7 eV."]}, "run_times": {"this_property": ["HSE06 single point with band energies (12 atoms, 75 k-points, bands at 6 k-points): 20 s on 16 vCPUs (AMD EPYC).", "r²SCAN single point with independent-particle optics (12 atoms, 5×5×5 k-mesh, 103 bands, k·p interpolation between the k-points): 48 s on 4 vCPUs (Intel Xeon).", "r²SCAN single point with independent-particle optics (12 atoms, 5×5×5 k-mesh, 1 k-point for the optics, 20 empty bands): 29 s on 4 vCPUs (Intel Xeon).", "Together these used 10 vCPU-minutes."]}}